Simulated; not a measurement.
{"formula": "La5Pt2N2", "space_group": "Ima2", "property": "relaxed structure and formation energy", "method": {"name": "r²SCAN+rVV10", "program": "our DFT code"}, "notes": ["A learned potential took the relaxation's first steps, and DFT finished it. No distortion of lower symmetry was looked for, except any that an order of spins or orbitals brings, so the crystal may be unstable against one.", "The values with spin–orbit coupling rest on a further run, with no atom moved. All the others leave it out. In our tests on six compounds, our DFT code and VASP differed by 0.01 eV per atom on average in the coupling's effect on the formation energy.", "The hull is built from a list of measured and predicted phases of these elements, in the same method. Most of those were relaxed by a learned potential and then loosely by DFT, which in a few left the potential's cell as it was.", "In our tests the cohesive energies of 22 transition metals missed by 0.4 eV per atom on average, and a compound carries its elements' errors in proportion.", "The states at the Fermi level are averaged over about 0.1 eV.", "A label such as La1 counts that element's sites, in the structure's order.", "The formation energy is relative to double hcp La, fcc Pt and N₂ molecules.", "Our list of phases has no other structure of this formula, so none was compared."], "values": {"formation_energy_eV_per_atom": -1.201, "energy_above_hull_meV_per_atom": 86, "cohesive_energy_eV_per_atom": 5.98, "band_gap_eV": 0.0, "states_at_fermi_level_per_eV_per_atom": 0.64, "unenhanced_sommerfeld_coefficient_mJ_per_K2_per_mol_of_atoms": 1.51, "density_g_per_cm3": 8.11, "volume_Å3_per_atom": 25.32, "magnetic_order": "none", "formation_energy_with_spin_orbit_eV_per_atom": -1.189, "band_gap_with_spin_orbit_eV": 0.0, "states_at_fermi_level_with_spin_orbit_per_eV_per_atom": 0.61, "dimensions_of_bonding": 3, "is_polar": true, "nearest_neighbours_Å": {"La–N": 2.34, "La–Pt": 2.93}, "neighbours": {"La1": "2 N at 2.41 and 2.48 Å (123° apart), 2 Pt at 2.98 Å and 6 La (2 at 3.87, 2 at 3.91 and 2 at 3.94 Å)", "La2": "2 N at 2.51 and 2.56 Å (164° apart), 4 Pt at 3.01 to 3.27 Å and 8 La at 3.48 to 3.74 Å", "La3": "2 N at 2.34 and 2.63 Å (134° apart), 2 Pt at 2.93 and 3.33 Å and 7 La at 3.55 to 3.92 Å [1 more Pt at 3.83 Å]", "Pt": "7 La at 2.93 to 3.33 Å", "N1": "6 La (2 at 2.51, 2 at 2.56 and 2 at 2.63 Å) [NLa₆ octahedron, angles 86 to 94°]", "N2": "4 La (2 at 2.34, 1 at 2.41 and 1 at 2.48 Å) [NLa₄ tetrahedron, angles 108 to 114°]"}, "shortest_distances_of_other_pairs_Å": {"Pt–Pt": 3.7}, "lowest_mixture_of_other_formulas": [{"formula": "La3PtN", "space_group": "Pnma", "share_of_atoms": 0.556, "formation_energy_eV_per_atom": -1.185, "structure_is_by_analogy": true}, {"formula": "LaN", "space_group": "I4mm", "share_of_atoms": 0.222, "formation_energy_eV_per_atom": -1.593, "structure_is_from": "our own calculations"}, {"formula": "LaPt", "space_group": "Cmcm", "share_of_atoms": 0.222, "formation_energy_eV_per_atom": -1.237, "structure_is_from": "the Materials Project"}], "energy_above_that_mixture_meV_per_atom": 86}, "structure": {"cell": {"a": 18.089, "b": 7.232, "c": 6.969}, "sites": [["La", "4b", 0.25, 0.1223, 0], ["La", "8c", 0.0194, 0.2458, 0.1674], ["La", "8c", 0.1417, 0.5796, 0.9385], ["Pt", "8c", 0.1015, 0.5289, 0.4021], ["N", "4a", 0, 0, 0.4163], ["N", "4b", 0.25, 0.0768, 0.3525]], "relaxed_in": "r²SCAN+rVV10", "before_relaxation": {"source": "a calculated one from the Alexandria database", "space_group": "Ima2", "cell": {"a": 18.285, "b": 7.278, "c": 6.985}, "sites": [["La", "4b", 0.25, 0.123, 0], ["La", "8c", 0.0185, 0.2447, 0.1611], ["La", "8c", 0.1417, 0.5763, 0.9359], ["Pt", "8c", 0.102, 0.5293, 0.3973], ["N", "4a", 0, 0, 0.4115], ["N", "4b", 0.25, 0.0763, 0.3505]]}}, "notes_on_the_results": {"notes": ["The LaN in the mixture lies 10 meV per atom below a measured form, which is in space group Fm-3m (COD 1537959).", "No lower state came from starting with parallel spins. The first, coarse run had moments, which died in the relaxation."], "on_the_method": {"known_error": "On compounds with a large volume per atom in our tests, it missed measured formation enthalpies by 0.06 eV per atom and volumes by 1.7% on average. Its competing phases and elements may have used any of our builds. Put on one zero, their energies agreed within 0.13 meV per atom in nine of ten, but about one magnetic run in fifty ended in another state."}}, "run_times": {"relaxation_and_ground_state": ["The learned potential PET-MAD, first guess at the structure, which DFT may not use (18 atoms): 12 s on 4 vCPUs (AMD EPYC).", "Our DFT code, r²SCAN+rVV10 single point (18 atoms, 24 k-points, spin-polarised): 40 s on 4 vCPUs (Intel Xeon).", "Our DFT code, r²SCAN+rVV10 single point, 4 runs (18 atoms): from 13 s (75 k-points, light settings) to 29 s (75 k-points, spin-polarised, light settings) on 16 vCPUs (AMD EPYC), summing to 84 s.", "Our DFT code, r²SCAN+rVV10 relaxation (18 atoms, 120 k-points, spin-polarised, 7 steps): 82 s on 16 vCPUs (AMD EPYC).", "Our DFT code, r²SCAN+rVV10 single point with band energies (18 atoms, 120 k-points, bands at 108 k-points): 54 s on 16 vCPUs (AMD EPYC).", "Our DFT code, r²SCAN+rVV10 single point with density of states (18 atoms, 48 k-points, 384-point k-mesh for the density of states): 35 s on 16 vCPUs (AMD EPYC).", "Our DFT code, r²SCAN+rVV10+SOC single point with density of states (18 atoms, 48 k-points, 384-point k-mesh for the density of states): 95 s on 16 vCPUs (AMD EPYC).", "Together these used 97 vCPU-minutes."]}}